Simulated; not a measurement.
{"step": "AlH(CH3)2* → AlH(CH3)* + CH3*", "face": "η₂-CuAl(001)", "about": "Part of a network of reactions for the thermal atomic layer deposition of CuAl on itself. The slab was cut from the crystal at rev-vdW-DF2's lattice (a = 12.064, b = 4.085, c = 6.914 Å), and is 11.3 Å thick, with its lowest 70% of atoms held and Al and Cu outermost. That cell is monoclinic, with β = 124.9°. In rev-vdW-DF2 it had the lowest surface energy of 43 endings of 6 low-index faces that aren't polar, each in its smallest cell, at chemical potentials midway between those of the film's equilibria with its two neighbouring solids. In rev-vdW-DF2's tests of this slab with Cl, CO and an adatom, a finer k-mesh than the energies' moved an energy of adsorption by up to 0.02 eV (1.6%), a wider cell (where the site was the same) by 0.01 eV (1.1%), and more held layers by 0.05 eV (3.6%), where the percentages are of those energies' mean size. The film is taken to be this form of the crystal, though it may grow in another, or be amorphous.", "method": "Plane-wave PAW DFT in our DFT code. rev-vdW-DF2 made the structures and vibrations, from starts that learned potentials proposed, and r²SCAN+rVV10, optB88-vdW and RPBE are single points on those structures. optB88-vdW is close kin to rev-vdW-DF2, so their agreement shows little, and RPBE has no dispersion, so it binds large fragments too weakly. A star marks what is adsorbed. Each fragment is alone in its cell on a clean face, where a film that grows is crowded and rough. Energies are electronic, with no zero-point energy unless they say so. The slab is Al60Cu55, with its lowest 80 atoms held, in a cell of 1.23 nm² by 30 Å, with a dipole correction. Its k-mesh is 2×2 shifted for structures and 3×3 shifted for energies, which are extrapolated from a Gaussian smearing of 0.2 eV. Each energy had a search for lower electronic states. rev-vdW-DF2's also tested for a magnet, and the other methods have spin only where it found one. Wavenumbers are with the slab held still, so by the reduced mass the stretch of a bond to one of its atoms is too low, by up to about half where that atom is much the lighter. Reactants and products are each at their lowest found, and apart, from runs that aren't among those timed here. For a metal complex that any cycle doses, a whole silane, H2, O2, O3 and N2O, that is only among the forms in which it lands from the gas. Free molecules and solids were relaxed in rev-vdW-DF2 too, in cells and meshes of their own, and each method has one cutoff for them and the slab. Atoms count as bonded within 1.22 times the sum of their covalent radii plus 0.1 Å, and hollows of different stacking aren't told apart.", "search": "The learned potential PET-MAD began 18 scans and 40 guesses with the bonds half made, and refined the lowest, which it also tried at 24 other places. Another learned potential climbed from 32 copies of the lowest tops. DFT tried 3 of the lowest paths, and a lower one may exist. Moves between sites and conformers are taken to be faster than the step. One calculator jumped between all these structures, which is the likely cause of any warning on its trajectory's energy.", "known_errors": ["Against 15 barriers of small molecules on Ru, Rh, Ir and NiAl, derived from measurements (three are those of functionals that match molecular beams, one of them RPBE), the mean absolute error was 0.41 eV (46% of the mean size) in rev-vdW-DF2, 0.50 (55%) in r²SCAN+rVV10, 0.35 (39%) in optB88-vdW and 0.16 (18%) in RPBE. On average rev-vdW-DF2 put the 7 from the gas 0.56 eV (77%) too low, the 5 splittings on the surface 0.29 eV (31%) too low and the 3 recombinations 0.28 eV (22%) too high. In rev-vdW-DF2, 29 differences between them of over 0.2 eV (0.87 on average) were 58% off, and 86% had the right sign. So rev-vdW-DF2 missed our pass mark (0.2 eV and 25%, with differences under 50% off and 85% right in sign). RPBE met it. Trends between faces are barely tested. No measured case had a halogen, a precursor or a large ligand, or was on Mo or a silicide.", "In all 26 whole reactions that were checked against tabulated enthalpies (of metal halides, carbonyls and RuO₄), all four methods put the way from the gaseous precursor to the film too far uphill, by a mean 1.6 to 1.9 eV a molecule (47% to 57% of the mean size). Their spread doesn't show this error, and how it's shared among the steps is unknown.", "A random 162 steps were searched again on PET-MAD alone, about three times as hard and from another seed. In rev-vdW-DF2 its top was over 0.1 eV lower (about 14% of a typical barrier) in 24, and that much higher in 11. Only 10 of the lower ones were converged saddles that lead to the products, and those were at most 0.5 eV lower.", "As a test of the program alone, VASP made r²SCAN+rVV10 single points on the same structures for 1099 steps of smaller fragments without spin. Its barriers differed from our DFT code's by a mean 0.004 eV (0.6% of their mean size), and by at most 0.03."], "outcome": "In DFT a rough band between a minimum of the reactants and one of the products showed no saddle above both, so the top is the highest minimum on it.", "top_above_the_reactants_eV": {"rev-vdW-DF2": 0.2, "r²SCAN+rVV10": 0.32, "optB88-vdW": 0.14, "RPBE": 0.09, "range": "0.23 eV, 123% of their mean size (0.18 eV without RPBE)"}, "top_above_the_free_molecule_eV": {"rev-vdW-DF2": -1.56, "r²SCAN+rVV10": -1.71, "optB88-vdW": -1.61, "RPBE": -0.93, "range": "0.78 eV, 54% of their mean size (0.15 eV without RPBE)", "signs": "agree"}, "reaction_energy_eV": {"rev-vdW-DF2": -0.3, "r²SCAN+rVV10": -0.08, "optB88-vdW": -0.39, "RPBE": -0.43, "range": "0.35 eV, 117% of their mean size (0.31 eV without RPBE)", "signs": "agree"}, "rates": {"about": "By transition-state theory, at kT/h over the highest in free energy of the top and the two sides, with no tunnelling, diffusion or count of equivalent paths. Where two fragments meet, a constant is per site, and is to be multiplied by both coverages. The adsorbate's atoms vibrate harmonically on a rigid slab, with imaginary modes and those under 50 cm⁻¹ raised to that, which understates the entropy of what is loosely bound.", "°C": [200, 300, 400], "forward": {"rev-vdW-DF2_zero_point_change_to_the_top_eV": -0.03, "rev-vdW-DF2_prefactor_over_the_top_at_300_°C_per_s": "1.0e+14", "log10_rate_constant_per_s": {"rev-vdW-DF2": [12.0, 12.5, 12.8], "r²SCAN+rVV10": [10.7, 11.4, 11.9], "optB88-vdW": [12.6, 13.0, 13.1], "RPBE": [13.0, 13.1, 13.1], "range": [2.3, 1.7, 1.2], "range_without_RPBE": [1.9, 1.6, 1.2]}}, "backward": {"rev-vdW-DF2_zero_point_change_to_the_top_eV": 0.0, "rev-vdW-DF2_prefactor_over_the_top_at_300_°C_per_s": "1.3e+13", "log10_rate_constant_per_s": {"rev-vdW-DF2": [7.8, 8.8, 9.5], "r²SCAN+rVV10": [8.8, 9.6, 10.2], "optB88-vdW": [7.4, 8.5, 9.2], "RPBE": [7.3, 8.2, 8.8], "range": [1.5, 1.4, 1.4], "range_without_RPBE": [1.4, 1.1, 1.0]}}, "from_the_gas": {"about": "Of an ideal gas that is trapped at every collision, and then either leaves or takes this step, on 15 sites a nm².", "collisions_per_site_and_s_at_10_Pa": [11000.0, 9600.0, 8900.0], "log10_chance_per_collision": {"rev-vdW-DF2": [0.0, 0.0, 0.0], "r²SCAN+rVV10": [0.0, 0.0, 0.0], "optB88-vdW": [0.0, 0.0, 0.0], "RPBE": [0.0, 0.0, 0.0], "range": [0.0, 0.0, 0.0], "range_without_RPBE": [0.0, 0.0, 0.0]}}}, "in_rev-vdW-DF2": {"apart": {"AlH(CH3)2*": "Al to 3 Al and 2 Cu; C to 1 Al; H to 1 Al", "AlH(CH3)*": "Al to 3 Al and 1 Cu; H to 1 Al", "CH3*": "C to 1 Al"}, "along_the_path": {"before": {"eV_against_the_top_on_the_structures_mesh": -0.09, "parting_Al1–C6_Å": 2.17, "bonded": "Al to 2 Al and 1 Cu; C to 1 Al; H to 1 Al"}, "top": {"eV_against_the_top_on_the_structures_mesh": 0.0, "parting_Al1–C6_Å": 3.44, "bonded": "Al to 2 Al and 1 Cu; C to 1 Al; H to 1 Al"}, "after": {"eV_against_the_top_on_the_structures_mesh": 0.0, "parting_Al1–C6_Å": 3.44, "bonded": "Al to 2 Al and 1 Cu; C to 1 Al; H to 1 Al"}}, "at_the_top": {"bonds_to_the_slab_Å": {"Al1–Cu(s)": [2.32], "Al1–Al(s)": [2.65, 3.03], "C6–Al(s)": [2.0], "H10–Al(s)": [1.75]}, "own_bonds_Å": {"Al1–C2": 1.96, "Al1–H10": 1.79}, "bader_charge_e": -0.51, "bader_charges_e": {"Al1": 1.78, "C2": -0.73, "C6": -0.69}, "work_function_eV": {"clean": 4.09, "with_it": 4.01}, "d_band_centre_of_the_bonded_atoms_when_clean_eV": -3.45, "largest_move_of_a_slab_atom_Å": 0.42, "wavenumbers_cm-1": "36 54 76 99 104 117 135 183 231 463 540 607 612 623 638 643 1155 1156 1167 1291 1386 1392 1395 1399 2901 2942 2975 2985 3019 3027", "structure_Å": "Al1 0.00 0.00 2.06; C2 -0.26 -0.33 3.97; H3 0.59 0.06 4.55; H4 -0.35 -1.40 4.18; H5 -1.18 0.17 4.33; C6 3.43 0.20 2.26; H7 3.16 -0.60 2.98; H8 2.92 1.13 2.57; H9 4.51 0.38 2.37; H10 -0.19 1.76 1.83; Al(s) -1.94 -0.79 -0.13; Cu(s) 0.52 -0.68 -0.10; Al(s) -0.50 1.73 0.11; Al(s) 3.00 -0.36 0.39"}}, "notes": ["Another path has a saddle in rev-vdW-DF2, at +0.13 eV from this top."], "run_times": ["a search for a fragment's poses with the learned potential PET-MAD (125 atoms): 1,720 s on 16 vCPUs (Intel Xeon).", "a search for a step's saddles with the learned potential PET-MAD (125 atoms): 1,147 s on 16 vCPUs (Intel Xeon).", "rev-vdW-DF2 search for a saddle and its ends in our DFT code, with the learned potential PET-MAD choosing the steps (125 atoms): 2,157 s on 16 vCPUs (Intel Xeon).", "rev-vdW-DF2 relaxation of a slab in our DFT code (115 atoms): 109 s on 16 vCPUs (Intel Xeon).", "rev-vdW-DF2 single point on a slab in our DFT code, with a search for lower electronic states, 3 runs (115 to 125 atoms): 36 to 521 s each on 16 vCPUs (AMD EPYC).", "r²SCAN+rVV10 single point on a slab in our DFT code, with a search for lower electronic states, 2 runs (115 to 125 atoms): 225 to 228 s each on 16 vCPUs (AMD EPYC).", "optB88-vdW single point on a slab in our DFT code, with a search for lower electronic states, 2 runs (115 to 125 atoms): 57 to 135 s each on 16 vCPUs (AMD EPYC, Intel Xeon).", "RPBE single point on a slab in our DFT code, with a search for lower electronic states, 2 runs (115 to 125 atoms): 66 to 85 s each on 16 vCPUs (AMD EPYC).", "searches for saddles and their ends with a learned potential, and not DFT (125 atoms): 35 s on one shared H100.", "rev-vdW-DF2 force constants of an adsorbate by finite differences in our DFT code, 2 runs (125 atoms): 624 to 1,488 s each on 16 vCPUs (AMD EPYC, Intel Xeon)."]}